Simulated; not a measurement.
{"series": "Ions by the loss of NCO from M(NCO)3, in the gas", "what_changes": "the central atom, M", "about": "These values are gathered from the members' own records, and the series may have further members that aren't given here. A pair of members is compared in the methods that have both. The methods disagree on it if two put it in opposite orders, each by more than any stated margin, and it's otherwise too close to tell if one is within that margin. Signs are counted likewise. A percentage is null where the mean size is within the margin. Agreement between methods doesn't show that they're right.", "quantities": [{"quantity": "the threshold at 0 K of dissociative attachment, with the electron on what is lost, in eV", "methods_and_checks": ["A threshold is the least energy that an electron has to bring for the parts at rest, with no barrier or resonance calculated, and a negative one means that the step gives out energy. Single points in PySCF, in a triple-zeta basis with diffuse functions (quadruple zeta for CCSD(T)), on ωB97X-D3(BJ) structures, with a shared spin–orbit shift and, unless the value is vertical, zero-point energy. A member may never have been made. Each ion has the lowest form that any start reached. Other isomers weren't searched for, and may lie lower. Thresholds of attachment aren't checked against measurements."], "members": [{"member": "e⁻ + Sc(NCO)3 → Sc(NCO)2 + NCO⁻", "ωB97M-V": 1.7, "PBE0-D3(BJ)": 1.8, "r²SCAN-D4": 1.85, "B2GP-PLYP-D3(BJ)": 1.83, "CCSD(T)": 1.85}, {"member": "e⁻ + Y(NCO)3 → Y(NCO)2 + NCO⁻", "ωB97M-V": 1.84, "PBE0-D3(BJ)": 1.8, "r²SCAN-D4": 1.83, "B2GP-PLYP-D3(BJ)": 1.79, "CCSD(T)": 1.77}, {"member": "e⁻ + La(NCO)3 → La(NCO)2 + NCO⁻", "ωB97M-V": 1.8, "PBE0-D3(BJ)": 1.73, "r²SCAN-D4": 1.71, "B2GP-PLYP-D3(BJ)": 1.72, "CCSD(T)": 1.67}, {"member": "e⁻ + Hf(NCO)3 → Hf(NCO)2 + NCO⁻", "ωB97M-V": 1.71, "PBE0-D3(BJ)": 1.98, "r²SCAN-D4": 2.13, "B2GP-PLYP-D3(BJ)": 1.85}, {"member": "e⁻ + B(NCO)3 → B(NCO)2 + NCO⁻", "ωB97M-V": 2.22, "PBE0-D3(BJ)": 2.13, "r²SCAN-D4": 2.03, "B2GP-PLYP-D3(BJ)": 2.12, "CCSD(T)": 2.09}, {"member": "e⁻ + Al(NCO)3 → Al(NCO)2 + NCO⁻", "ωB97M-V": 1.9, "PBE0-D3(BJ)": 1.76, "r²SCAN-D4": 1.76, "B2GP-PLYP-D3(BJ)": 1.81, "CCSD(T)": 1.77}, {"member": "e⁻ + Ga(NCO)3 → Ga(NCO)2 + NCO⁻", "ωB97M-V": 0.71, "PBE0-D3(BJ)": 0.72, "r²SCAN-D4": 0.66, "B2GP-PLYP-D3(BJ)": 0.76}, {"member": "e⁻ + In(NCO)3 → In(NCO)2 + NCO⁻", "ωB97M-V": 0.05, "PBE0-D3(BJ)": 0.02, "r²SCAN-D4": -0.05, "B2GP-PLYP-D3(BJ)": 0.02}, {"member": "e⁻ + Si(NCO)3 → Si(NCO)2 + NCO⁻", "ωB97M-V": -0.39, "PBE0-D3(BJ)": -0.01, "r²SCAN-D4": 0.11, "B2GP-PLYP-D3(BJ)": -0.19, "CCSD(T)": -0.35}, {"member": "e⁻ + P(NCO)3 → P(NCO)2 + NCO⁻", "ωB97M-V": 0.17, "PBE0-D3(BJ)": 0.16, "r²SCAN-D4": 0.1, "B2GP-PLYP-D3(BJ)": 0.12, "CCSD(T)": 0.1}, {"member": "e⁻ + As(NCO)3 → As(NCO)2 + NCO⁻", "ωB97M-V": -0.24, "PBE0-D3(BJ)": -0.18, "r²SCAN-D4": -0.2, "B2GP-PLYP-D3(BJ)": -0.22, "CCSD(T)": -0.24}, {"member": "e⁻ + Sb(NCO)3 → Sb(NCO)2 + NCO⁻", "ωB97M-V": -0.13, "PBE0-D3(BJ)": -0.07, "r²SCAN-D4": -0.07, "B2GP-PLYP-D3(BJ)": -0.09, "CCSD(T)": -0.12}], "agreement": {"margin": 0.05, "all methods": {"on_each_member's_sign": {"agree": 10, "disagree": 1, "too_close_to_tell": 1}, "on_each_pair's_order": {"agree": 50, "disagree": 11, "too_close_to_tell": 5}}, "PBE0-D3(BJ) against ωB97M-V": {"on_each_member's_sign": {"agree": 10, "disagree": 0, "too_close_to_tell": 2}, "on_each_pair's_order": {"agree": 53, "disagree": 6, "too_close_to_tell": 7}, "mean_difference": 0.0417, "mean_absolute_difference_as_percent_of_the_mean_size": 9.8, "mean_absolute_difference_in_changes_between_members_as_percent_of_their_mean_size": 14.4}, "r²SCAN-D4 against ωB97M-V": {"on_each_member's_sign": {"agree": 10, "disagree": 1, "too_close_to_tell": 1}, "on_each_pair's_order": {"agree": 50, "disagree": 10, "too_close_to_tell": 6}, "mean_difference": 0.0433, "mean_absolute_difference_as_percent_of_the_mean_size": 14.2, "mean_absolute_difference_in_changes_between_members_as_percent_of_their_mean_size": 20.4}, "B2GP-PLYP-D3(BJ) against ωB97M-V": {"on_each_member's_sign": {"agree": 11, "disagree": 0, "too_close_to_tell": 1}, "on_each_pair's_order": {"agree": 56, "disagree": 3, "too_close_to_tell": 7}, "mean_difference": 0.015, "mean_absolute_difference_as_percent_of_the_mean_size": 7.6, "mean_absolute_difference_in_changes_between_members_as_percent_of_their_mean_size": 10.1}, "CCSD(T) against ωB97M-V": {"on_each_member's_sign": {"agree": 9, "disagree": 0}, "on_each_pair's_order": {"agree": 31, "disagree": 3, "too_close_to_tell": 2}, "mean_difference": -0.0367, "mean_absolute_difference_as_percent_of_the_mean_size": 7.0, "mean_absolute_difference_in_changes_between_members_as_percent_of_their_mean_size": 8.8}}}, {"quantity": "the threshold at 0 K of dissociative ionisation, in eV", "methods_and_checks": ["A threshold is the least energy that an electron has to bring for the parts at rest, with no barrier or resonance calculated, and a negative one means that the step gives out energy. Single points in PySCF, in a triple-zeta basis with diffuse functions (quadruple zeta for CCSD(T)), on ωB97X-D3(BJ) structures, with a shared spin–orbit shift and, unless the value is vertical, zero-point energy. A member may never have been made. Each ion has the lowest form that any start reached. Other isomers weren't searched for, and may lie lower. The check that follows covers only the members that are marked as within it. On 16 measured thresholds of dissociative ionisation (of halomethanes, three hydrides and three carbonyls), ωB97M-V is off by a mean of 0.25 eV (2.1%), which passes the limit of 3% that was set beforehand, as do its trends."], "members": [{"member": "e⁻ + Sc(NCO)3 → Sc(NCO)2⁺ + NCO + 2 e⁻", "ωB97M-V": 11.99, "PBE0-D3(BJ)": 11.94, "r²SCAN-D4": 11.81, "B2GP-PLYP-D3(BJ)": 12.22, "CCSD(T)": 12.22}, {"member": "e⁻ + Y(NCO)3 → Y(NCO)2⁺ + NCO + 2 e⁻", "ωB97M-V": 11.65, "PBE0-D3(BJ)": 11.56, "r²SCAN-D4": 11.46, "B2GP-PLYP-D3(BJ)": 11.79, "CCSD(T)": 11.76}, {"member": "e⁻ + La(NCO)3 → La(NCO)2⁺ + NCO + 2 e⁻", "ωB97M-V": 10.94, "PBE0-D3(BJ)": 10.87, "r²SCAN-D4": 10.76, "B2GP-PLYP-D3(BJ)": 11.08, "CCSD(T)": 11.0}, {"member": "e⁻ + Hf(NCO)3 → Hf(NCO)2⁺ + NCO + 2 e⁻", "ωB97M-V": 12.39, "PBE0-D3(BJ)": 12.33, "r²SCAN-D4": 12.35, "B2GP-PLYP-D3(BJ)": 12.51}, {"member": "e⁻ + B(NCO)3 → B(NCO)2⁺ + NCO + 2 e⁻", "ωB97M-V": 12.17, "PBE0-D3(BJ)": 12.25, "r²SCAN-D4": 12.17, "B2GP-PLYP-D3(BJ)": 12.29, "CCSD(T)": 12.33}, {"member": "e⁻ + Al(NCO)3 → Al(NCO)2⁺ + NCO + 2 e⁻", "ωB97M-V": 12.84, "PBE0-D3(BJ)": 12.87, "r²SCAN-D4": 12.86, "B2GP-PLYP-D3(BJ)": 12.99, "CCSD(T)": 12.95}, {"member": "e⁻ + Ga(NCO)3 → Ga(NCO)2⁺ + NCO + 2 e⁻", "ωB97M-V": 12.18, "PBE0-D3(BJ)": 12.18, "r²SCAN-D4": 12.18, "B2GP-PLYP-D3(BJ)": 12.34}, {"member": "e⁻ + In(NCO)3 → In(NCO)2⁺ + NCO + 2 e⁻", "ωB97M-V": 11.62, "PBE0-D3(BJ)": 11.56, "r²SCAN-D4": 11.53, "B2GP-PLYP-D3(BJ)": 11.75}, {"member": "e⁻ + Si(NCO)3 → Si(NCO)2⁺ + NCO + 2 e⁻", "ωB97M-V": 12.23, "PBE0-D3(BJ)": 12.39, "r²SCAN-D4": 12.31, "B2GP-PLYP-D3(BJ)": 12.44, "CCSD(T)": 12.4}, {"member": "e⁻ + P(NCO)3 → P(NCO)2⁺ + NCO + 2 e⁻", "ωB97M-V": 11.32, "PBE0-D3(BJ)": 11.47, "r²SCAN-D4": 11.35, "B2GP-PLYP-D3(BJ)": 11.48, "CCSD(T)": 11.43}, {"member": "e⁻ + As(NCO)3 → As(NCO)2⁺ + NCO + 2 e⁻", "ωB97M-V": 11.28, "PBE0-D3(BJ)": 11.35, "r²SCAN-D4": 11.24, "B2GP-PLYP-D3(BJ)": 11.42, "CCSD(T)": 11.38}, {"member": "e⁻ + Sb(NCO)3 → Sb(NCO)2⁺ + NCO + 2 e⁻", "ωB97M-V": 11.35, "PBE0-D3(BJ)": 11.33, "r²SCAN-D4": 11.25, "B2GP-PLYP-D3(BJ)": 11.44, "CCSD(T)": 11.42}], "agreement": {"margin": 0.05, "all methods": {"on_each_member's_sign": {"agree": 12, "disagree": 0}, "on_each_pair's_order": {"agree": 59, "disagree": 1, "too_close_to_tell": 6}}, "PBE0-D3(BJ) against ωB97M-V": {"on_each_member's_sign": {"agree": 12, "disagree": 0}, "on_each_pair's_order": {"agree": 59, "disagree": 1, "too_close_to_tell": 6}, "mean_difference": 0.0117, "mean_absolute_difference_as_percent_of_the_mean_size": 0.6, "mean_absolute_difference_in_changes_between_members_as_percent_of_their_mean_size": 15.3}, "r²SCAN-D4 against ωB97M-V": {"on_each_member's_sign": {"agree": 12, "disagree": 0}, "on_each_pair's_order": {"agree": 59, "disagree": 0, "too_close_to_tell": 7}, "mean_difference": -0.0575, "mean_absolute_difference_as_percent_of_the_mean_size": 0.7, "mean_absolute_difference_in_changes_between_members_as_percent_of_their_mean_size": 16.2}, "B2GP-PLYP-D3(BJ) against ωB97M-V": {"on_each_member's_sign": {"agree": 12, "disagree": 0}, "on_each_pair's_order": {"agree": 60, "disagree": 0, "too_close_to_tell": 6}, "mean_difference": 0.149, "mean_absolute_difference_as_percent_of_the_mean_size": 1.3, "mean_absolute_difference_in_changes_between_members_as_percent_of_their_mean_size": 6.5}, "CCSD(T) against ωB97M-V": {"on_each_member's_sign": {"agree": 9, "disagree": 0}, "on_each_pair's_order": {"agree": 33, "disagree": 0, "too_close_to_tell": 3}, "mean_difference": 0.124, "mean_absolute_difference_as_percent_of_the_mean_size": 1.1, "mean_absolute_difference_in_changes_between_members_as_percent_of_their_mean_size": 8.6}}}, {"quantity": "the threshold at 0 K of dissociative attachment, with the electron on what remains, in eV", "methods_and_checks": ["A threshold is the least energy that an electron has to bring for the parts at rest, with no barrier or resonance calculated, and a negative one means that the step gives out energy. Single points in PySCF, in a triple-zeta basis with diffuse functions (quadruple zeta for CCSD(T)), on ωB97X-D3(BJ) structures, with a shared spin–orbit shift and, unless the value is vertical, zero-point energy. A member may never have been made. Each ion has the lowest form that any start reached. Other isomers weren't searched for, and may lie lower. Thresholds of attachment aren't checked against measurements."], "members": [{"member": "e⁻ + Sc(NCO)3 → Sc(NCO)2⁻ + NCO", "note": "In the reference determinant of CCSD(T), Sc(NCO)2⁻ is a mixture of spins (⟨S²⟩ is 0.27, against 0.00 for a pure singlet), which makes CCSD(T) less sure.", "ωB97M-V": 3.53, "PBE0-D3(BJ)": 3.74, "r²SCAN-D4": 3.76, "B2GP-PLYP-D3(BJ)": 3.82, "CCSD(T)": 3.69}, {"member": "e⁻ + Y(NCO)3 → Y(NCO)2⁻ + NCO", "ωB97M-V": 3.67, "PBE0-D3(BJ)": 3.75, "r²SCAN-D4": 3.88, "B2GP-PLYP-D3(BJ)": 3.77, "CCSD(T)": 3.55}, {"member": "e⁻ + La(NCO)3 → La(NCO)2⁻ + NCO", "ωB97M-V": 3.9, "PBE0-D3(BJ)": 3.92, "r²SCAN-D4": 3.77, "B2GP-PLYP-D3(BJ)": 3.93, "CCSD(T)": 3.66}, {"member": "e⁻ + Hf(NCO)3 → Hf(NCO)2⁻ + NCO", "ωB97M-V": 3.95, "PBE0-D3(BJ)": 4.14, "r²SCAN-D4": 4.26, "B2GP-PLYP-D3(BJ)": 4.16}, {"member": "e⁻ + B(NCO)3 → B(NCO)2⁻ + NCO", "ωB97M-V": 4.43, "PBE0-D3(BJ)": 4.5, "r²SCAN-D4": 4.41, "B2GP-PLYP-D3(BJ)": 4.57, "CCSD(T)": 4.32}, {"member": "e⁻ + Al(NCO)3 → Al(NCO)2⁻ + NCO", "ωB97M-V": 2.92, "PBE0-D3(BJ)": 2.91, "r²SCAN-D4": 2.99, "B2GP-PLYP-D3(BJ)": 3.1, "CCSD(T)": 2.87}, {"member": "e⁻ + Ga(NCO)3 → Ga(NCO)2⁻ + NCO", "ωB97M-V": 0.96, "PBE0-D3(BJ)": 1.05, "r²SCAN-D4": 0.98, "B2GP-PLYP-D3(BJ)": 1.18}, {"member": "e⁻ + In(NCO)3 → In(NCO)2⁻ + NCO", "ωB97M-V": -0.02, "PBE0-D3(BJ)": 0.0, "r²SCAN-D4": -0.09, "B2GP-PLYP-D3(BJ)": 0.01}, {"member": "e⁻ + Si(NCO)3 → Si(NCO)2⁻ + NCO", "ωB97M-V": 1.97, "PBE0-D3(BJ)": 2.06, "r²SCAN-D4": 2.08, "B2GP-PLYP-D3(BJ)": 2.18, "CCSD(T)": 1.98}, {"member": "e⁻ + P(NCO)3 → P(NCO)2⁻ + NCO", "ωB97M-V": 1.94, "PBE0-D3(BJ)": 1.95, "r²SCAN-D4": 1.9, "B2GP-PLYP-D3(BJ)": 2.02, "CCSD(T)": 1.87}, {"member": "e⁻ + As(NCO)3 → As(NCO)2⁻ + NCO", "ωB97M-V": 1.32, "PBE0-D3(BJ)": 1.38, "r²SCAN-D4": 1.37, "B2GP-PLYP-D3(BJ)": 1.45, "CCSD(T)": 1.32}, {"member": "e⁻ + Sb(NCO)3 → Sb(NCO)2⁻ + NCO", "ωB97M-V": 1.26, "PBE0-D3(BJ)": 1.34, "r²SCAN-D4": 1.35, "B2GP-PLYP-D3(BJ)": 1.43, "CCSD(T)": 1.29}], "agreement": {"margin": 0.05, "all methods": {"on_each_member's_sign": {"agree": 11, "disagree": 0, "too_close_to_tell": 1}, "on_each_pair's_order": {"agree": 60, "disagree": 2, "too_close_to_tell": 4}}, "PBE0-D3(BJ) against ωB97M-V": {"on_each_member's_sign": {"agree": 11, "disagree": 0, "too_close_to_tell": 1}, "on_each_pair's_order": {"agree": 62, "disagree": 0, "too_close_to_tell": 4}, "mean_difference": 0.0758, "mean_absolute_difference_as_percent_of_the_mean_size": 3.1, "mean_absolute_difference_in_changes_between_members_as_percent_of_their_mean_size": 4.4}, "r²SCAN-D4 against ωB97M-V": {"on_each_member's_sign": {"agree": 11, "disagree": 0, "too_close_to_tell": 1}, "on_each_pair's_order": {"agree": 61, "disagree": 1, "too_close_to_tell": 4}, "mean_difference": 0.0692, "mean_absolute_difference_as_percent_of_the_mean_size": 4.5, "mean_absolute_difference_in_changes_between_members_as_percent_of_their_mean_size": 9.1}, "B2GP-PLYP-D3(BJ) against ωB97M-V": {"on_each_member's_sign": {"agree": 11, "disagree": 0, "too_close_to_tell": 1}, "on_each_pair's_order": {"agree": 62, "disagree": 0, "too_close_to_tell": 4}, "mean_difference": 0.149, "mean_absolute_difference_as_percent_of_the_mean_size": 6.0, "mean_absolute_difference_in_changes_between_members_as_percent_of_their_mean_size": 5.6}, "CCSD(T) against ωB97M-V": {"on_each_member's_sign": {"agree": 9, "disagree": 0}, "on_each_pair's_order": {"agree": 32, "disagree": 1, "too_close_to_tell": 3}, "mean_difference": -0.0433, "mean_absolute_difference_as_percent_of_the_mean_size": 3.2, "mean_absolute_difference_in_changes_between_members_as_percent_of_their_mean_size": 9.3}}}]}